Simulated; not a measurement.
{"formula": "Zr3Ga", "space_group": "Pm-3n", "property": "electric field gradients and quadrupole couplings", "method": {"name": "r²SCAN", "program": "dft", "known_error": "In our tests on 74 crystals, none a known magnet or with a U, 83 quadrupole couplings lay typically 10% from the measured ones, but small ones can be far off, and in four salts with nearly degenerate d orbitals Fe's Mössbauer splittings were mostly 1.6 to 3 times too large."}, "notes": ["The gradients are for atoms at rest. Vzz is the tensor's principal value of largest size. A coupling is the size of eQVzz/h, for the isotope's tabulated quadrupole moment Q (Stone, IAEA, INDC(NDS)-0833, 2021).", "The gradients are those of the magnetic state, whose order, uneven filling of the orbitals or slight distortion can give a site a gradient or an asymmetry that the structure's symmetry forbids. Where it makes a site's atoms differ, the largest is given. An NQR line leaves out the hyperfine field of that order, which would split it."], "caution": "The crystal's structure or ground state is in some doubt; see the notes after the results.", "structure": {"cell": {"a": 5.5}, "sites": [["Zr", "6c", 0.25, 0, 0.5], ["Ga", "2a", 0, 0, 0]], "relaxed_in": "r²SCAN", "starting_structure": "a calculated one from the Alexandria database"}, "values": {"sites": {"Zr": {"Vzz_1e21_V_per_m2": 12.0, "asymmetry": 0.0, "Vzz_axis": "along ⟨100⟩ (towards a neighbouring Zr)", "isotope": "91Zr", "quadrupole_coupling_size_MHz": 51.2, "highest_NQR_line_MHz": 15.4}, "Ga": {"Vzz_1e21_V_per_m2": 0.0}}}, "ground_state": {"method": "r²SCAN", "program": "dft", "energy_above_hull_meV_per_atom": 73, "magnetic_order": "ferromagnetic", "kind_of_order_is_decided_in_this_method": false}, "notes_on_the_results": {"notes": ["Among the atoms of Zr, Vzz lies along 3 different directions.", "The remaining notes are on the crystal's structure and ground state.", "Another structure of this formula, one from the Materials Project in space group Pm-3m, lies 26 meV per atom below the crystal.", "The magnetic order is undecided, since a rougher run with opposed spins, which are slight within the atomic spheres, ended near or below parallel spins and wasn't followed up. DFT often gives a metal weak moments that the real one lacks, so this one's may not be real."]}, "run_times": {"this_property": ["r²SCAN single point with electric field gradients (8 atoms, 2,916 k-points, spin-polarised): 36 s on 16 vCPUs (AMD EPYC).", "r²SCAN single point with electric field gradients (8 atoms, 1,024 k-points, spin-polarised): 68 s on 4 vCPUs (AMD EPYC).", "Together these used 14 vCPU-minutes."]}}